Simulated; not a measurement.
{"formula": "SbO2(OH)", "space_group": "Fdd2", "property": "band gap", "method": {"name": "HSE06, without phonons or spin–orbit coupling, but for the values that name the coupling", "program": "dft", "known_error": "In our tests on 31 oxides and halides of Zn, Cd, Ga, In, Ge, Sn or Sb, HSE06's gap was nearly always narrower than the measured one, by 0.55 eV on average."}, "notes": ["The change that spin–orbit coupling makes to the gap is from HSE06 made self-consistent with it."], "structure": {"cell": {"a": 9.899, "b": 10.651, "c": 10.633}, "sites": [["Sb", "16b", 0.1246, 0.1249, 0], ["O", "8a", 0, 0, 0.0589], ["O", "8a", 0, 0, 0.6858], ["O", "16b", 0.0048, 0.3133, 0.3781], ["O", "16b", 0.0361, 0.2549, 0.1206], ["H", "16b", 0.0326, 0.1996, 0.5741]], "relaxed_in": "r²SCAN", "starting_structure": "a calculated one from the Materials Project"}, "values": {"band_gap_eV": 3.16, "gap_type": "direct", "valence_top_at": "Γ", "conduction_bottom_at": "Γ", "least_direct_gap_eV": 3.16, "band_gap_with_spin_orbit_eV": 3.17, "least_direct_gap_with_spin_orbit_eV": 3.17}, "ground_state": {"method": "r²SCAN", "program": "dft", "energy_above_hull_meV_per_atom": 25, "band_gap_eV": 2.16, "band_gap_with_spin_orbit_eV": 2.17, "magnetic_order": "none"}, "notes_on_the_results": {"notes": ["The remaining notes are on the crystal's structure and ground state.", "An estimate puts this formula's other structure higher. It rests on a stored DFT result in the DFT code's r²SCAN+D4, shifted by a fit to the scale of the DFT code's r²SCAN. Only the shift depends on a structure that a learned potential relaxed."]}, "run_times": {"this_property": ["HSE06 single point with band energies, 2 runs (20 atoms): 16 s (16 k-points, bands at 1 k-point) and 94 s (45 k-points, bands at 4 k-points) on 16 vCPUs.", "HSE06+SOC single point with band energies (20 atoms, 16 k-points, bands at 1 k-point): 1.9 min on 16 vCPUs (Intel Xeon 6975P-C).", "Together these used 60 vCPU-minutes."]}}